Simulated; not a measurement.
{"formula": "CdGaAsS", "space_group": "R3m", "property": "shifts of the vibrations at Γ with pressure", "method": {"name": "harmonic modes at Γ, from force constants by perturbation theory in r²SCAN, in cells with 2% less and more volume, with the shape and atoms relaxed", "program": "The DFT code, with our own scripts for the modes and their slopes", "known_error": "In our tests on 14 insulators without moments, half of 62 measured slopes, all under 10 cm⁻¹ per GPa, were met within 0.4, and nine in ten within 1.1."}, "notes": ["A Grüneisen parameter is −d ln ν/d ln V, and a slope is that times the frequency over the bulk modulus, both at zero pressure and 0 K.", "In our tests, two codes' Grüneisen parameters differed by up to 0.15 for lines above 170 cm⁻¹, and mostly by up to 0.4 for those from 90 to 150, and none under 90 was compared. For a line near 90 cm⁻¹ that pressure softens fast, they were −5.9 and −4.4.", "Polar modes are taken at their transverse frequencies."], "values": {"highest_mode_slope_cm-1_per_GPa": 7.4, "highest_mode_gruneisen_parameter": 1.55, "least_gruneisen_parameter_of_modes_from_50_cm-1": -1.4, "modes": [{"frequency_cm-1": 52, "symmetry": "E", "allowed_in": "Raman and infrared", "gruneisen_parameter": -1.4, "slope_cm-1_per_GPa": -1.1, "kinetic_energy_and_motion": "Cd 44%, As 25%, Ga 24%"}, {"frequency_cm-1": 170, "symmetry": "A1", "allowed_in": "Raman and infrared", "gruneisen_parameter": 1.28, "slope_cm-1_per_GPa": 3.3, "kinetic_energy_and_motion": "Cd 56%, Ga 32%"}, {"frequency_cm-1": 225, "symmetry": "A1", "allowed_in": "Raman and infrared", "gruneisen_parameter": 0.98, "slope_cm-1_per_GPa": 3.4, "kinetic_energy_and_motion": "As 70%, Ga 23%"}, {"frequency_cm-1": 235, "symmetry": "E", "allowed_in": "Raman and infrared", "gruneisen_parameter": 1.53, "slope_cm-1_per_GPa": 5.5, "kinetic_energy_and_motion": "S 83%, Cd 17%"}, {"frequency_cm-1": 256, "symmetry": "E", "allowed_in": "Raman and infrared", "gruneisen_parameter": 1.46, "slope_cm-1_per_GPa": 5.7, "kinetic_energy_and_motion": "Ga 51%, As 49%; stretches Ga–As"}, {"frequency_cm-1": 312, "symmetry": "A1", "allowed_in": "Raman and infrared", "gruneisen_parameter": 1.55, "slope_cm-1_per_GPa": 7.4, "kinetic_energy_and_motion": "S 78%, Ga 21%; stretches Ga–S"}], "bulk_modulus_GPa": 66, "percent_change_of_axes_for_1_percent_of_volume": {"a": 0.36, "c": 0.28}}, "structure": {"cell": {"a": 4.05, "c": 20.212}, "sites": [["Cd", "3a", 0, 0, 0], ["Ga", "3a", 0, 0, 0.4996], ["As", "3a", 0, 0, 0.8709], ["S", "3a", 0, 0, 0.3844]], "relaxed_in": "r²SCAN", "starting_structure": "a calculated one, made by putting other elements into a structure from the Materials Project or the Crystallography Open Database and relaxing it with the learned potential PET-OMat"}, "ground_state": {"method": "r²SCAN", "program": "dft", "energy_above_hull_meV_per_atom": 12, "magnetic_order": "none"}, "notes_on_the_results": {"notes": ["A separate calculation of its harmonic spectrum, by frozen waves, found no imaginary mode at its own wavevectors.", "The remaining notes are on the crystal's structure and ground state.", "At its size, the gap in r²SCAN is typically 20 to 40% too narrow, by our tests, and can be under half the real one."]}, "run_times": {"this_property": ["r²SCAN relaxation in a fixed cell, 5 runs (4 atoms, 500 k-points): from 11 s (1 step) to 21 s (4 steps) on 4 vCPUs, summing to 83 s.", "r²SCAN DFPT Γ-point phonons with their ground state, 4 runs (4 atoms): from 13 s (256 k-points) to 20 s (864 k-points) on 16 vCPUs (AMD EPYC), summing to 69 s.", "Together these used 24 vCPU-minutes."]}}